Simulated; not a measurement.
{"formula": "Mg5CrRh6", "space_group": "Immm", "property": "surface energy and work function", "of": {"face": "(1 0 1)", "terminations": ["2 Rh, with 2 Mg at 0.69 Å, 2 Rh at 1.39 Å and MgCr at 2.06 Å beneath it as cut", "2 Mg, with 2 Rh at 0.70 Å and MgCr at 1.37 Å beneath it as cut"]}, "method": {"name": "r²SCAN on a slab", "program": "dft", "known_error": "In our r²SCAN tests on four faces of Fe and Ni, work functions were 0.25 to 1.0 eV too low, and Fe's mean surface energy matched measurement; other magnets' are untested."}, "notes": ["The slab was started in the crystal's magnetic order, and no other was tried at the face.", "The surface stress is rough: in our test on one face of a metal, it went from 0.8 to 1.9 N/m with the mesh and the thickness.", "The moments are sizes, for each element's outermost atoms, however deep those lie. Each is within a sphere whose radius is about 0.4 of its atom's shortest bond, so a change in that bond at the face changes the value by that alone.", "The cut breaks 33.1 Mg–Rh (2.64 to 2.69 Å), 11.8 Rh–Rh (3.03 to 3.14 Å), 9.5 Mg–Mg (3.05 to 3.06 Å), 4.7 Cr–Rh (2.63 Å) and 4.7 Mg–Cr (3.08 Å) bonds per nm², for the two new faces together.", "The slab's two sides differ, so its energy and stress are their means, and any pair of numbers is in the order of the terminations.", "The slab is bare and stoichiometric. A learned potential (PET-OMat) chose its cut and starting positions, from which r²SCAN relaxed it, with its middle held. A reconstruction may have been missed, and no other thickness was tried.", "The remaining notes are on the crystal's structure and ground state.", "r²SCAN puts the magnetic metals Cr, Fe and Co too low in energy beside many of their compounds, so one that has been made can seem unstable, most of all where that element is among its competing phases.", "r²SCAN can give a metal moments that are too large, or that the real one lacks, and can choose the wrong order."], "values": {"mean_surface_energy_J_per_m2": 1.88, "work_function_eV": [4.17, 3.68], "mean_tensile_surface_stress_averaged_over_directions_N_per_m": 1.3, "outer_atoms_move_out_from_slab_middle_A": [{"Rh": -0.27}, {"Mg": 0.0}], "moment_within_spheres_of_topmost_atoms_μB": [{"Cr": 2.19}, {"Cr": 2.72}], "their_moment_within_spheres_in_the_crystal_μB": [{"Cr": 2.61}, {"Cr": 2.61}]}, "structure": {"cell": {"a": 4.335, "b": 6.16, "c": 13.016}, "sites": [["Mg", "2a", 0, 0, 0], ["Mg", "4i", 0, 0, 0.3317], ["Mg", "4j", 0.5, 0, 0.1664], ["Cr", "2d", 0.5, 0, 0.5], ["Rh", "4h", 0, 0.2411, 0.5], ["Rh", "8l", 0, 0.2548, 0.1627]], "relaxed_in": "r²SCAN", "starting_structure": "a guess, made by putting other elements into another crystal's structure, and relaxing or resizing it with learned potentials", "slab": {"atoms": 48, "thickness_A": 16.5, "surface_cell": {"a": 6.16, "b": 7.52, "gamma": 114.2}}}, "ground_state": {"method": "r²SCAN", "program": "dft", "energy_above_hull_meV_per_atom": 5, "magnetic_order": "antiferromagnetic"}, "notes_on_the_results": {"notes": ["Another cut of this face gives 1.87 J/m²."]}, "run_times": {"this_property": ["The learned potential PET-OMat, first guess at the structure, which DFT may not use (24 atoms): 13 s on 4 vCPUs (AMD EPYC).", "The learned potential PET-OMat, screening and relaxations of candidate slabs, 3 runs (at most 96 atoms): from 1.7 min (1 face) to 6.2 min (10 faces) on 16 vCPUs (AMD EPYC), summing to 11 min.", "r²SCAN relaxation in a fixed cell, 5 runs (spin-polarised, cell with vacuum): from 2.8 min (48 atoms, 30 k-points, 4 steps) to 13 min (96 atoms, 18 k-points, 5 steps) on 16 vCPUs (Intel Xeon), summing to 37 min.", "r²SCAN single point, 9 runs (spin-polarised): from 52 s (24 atoms, 648 k-points) to 10 min (48 atoms, 81 k-points, cell with vacuum) on 16 vCPUs, summing to 45 min.", "Together these used 25 vCPU-hours.", "These runs were for 5 cuts of its faces together."]}}